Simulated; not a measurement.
{"formula": "ZnMo2O7", "space_group": "P2_1", "property": "Seebeck coefficient against doping and temperature", "of": {"carriers": "holes"}, "method": {"name": "Boltzmann equation at a constant relaxation time, on HSE06's bands with spin–orbit coupling, as our own script fitted them to its levels and r²SCAN's", "program": "The DFT code and BoltzTraP2 26.3.1", "known_error": "In our only tests with gaps over 1 eV in r²SCAN, on three oxides and TiCoSb, whose gaps reach 2.2 eV, it fell short of all 14 measured coefficients, typically by a third. Our checks add no k-points between the lines that a note describes, so a value can occasionally be off by several times what they show, above all where many bands cross near an edge, as in a supercell."}, "notes": ["Each mass is that of one parabolic band with as many holes and the same conductivity or Seebeck coefficient.", "While one sign of carrier conducts, the coefficient depends on how the relaxation time changes with energy, and not on its length. The second set of values has scattering in proportion to the density of states, which in doped crystals missed measurements by more, nearly always falling short, and sometimes had the wrong sign.", "Doping only moves the Fermi level in the static crystal's bands, which is crude at 10²¹ per cm³. Phonon drag and polarons are left out, and whether the crystal can be so doped or so heated isn't calculated.", "The remaining notes are on the crystal's structure and ground state.", "In a wide-gap oxide of Ti, V, Nb, Ta, Mo or W, the gap in r²SCAN is typically 0 to 15% below the measured edge of absorption, by our tests."], "caution": "Some of these results are doubtful; see the notes after them.", "structure": {"cell": {"a": 5.303, "b": 8.843, "c": 7.757, "beta": 84.76}, "sites": [["Zn", "2a", 0.148, 0, 0.3988], ["Mo", "2a", 0.3249, 0.4749, 0.8893], ["Mo", "2a", 0.3853, 0.6155, 0.3385], ["O", "2a", 0.0248, 0.5058, 0.8195], ["O", "2a", 0.1965, 0.4894, 0.4658], ["O", "2a", 0.2543, 0.7882, 0.409], ["O", "2a", 0.3099, 0.0889, 0.5983], ["O", "2a", 0.4023, 0.2853, 0.8654], ["O", "2a", 0.3266, 0.5333, 0.1191], ["O", "2a", 0.4558, 0.0772, 0.244]], "relaxed_in": "r²SCAN", "starting_structure": "a calculated one from the Alexandria database"}, "values": {"net_doping_per_cm3": [1e+18, 1e+19, 1e+20, 1e+21], "seebeck_coefficient_microvolt_per_K": {"300 K": [726, 528, 330, 138], "600 K": [775, 576, 378, 177], "900 K": [800, 602, 403, 202]}, "seebeck_coefficient_with_scattering_by_density_of_states_microvolt_per_K": {"300 K": [686, 488, 290, 99], "600 K": [752, 554, 356, 158], "900 K": [789, 591, 393, 195]}, "seebeck_coefficient_by_axis_microvolt_per_K": {"best conducting": {"300 K": [723, 525, 327, 132], "600 K": [768, 570, 371, 169], "900 K": [789, 591, 392, 190]}, "second": {"300 K": [738, 540, 343, 158], "600 K": [802, 604, 406, 208], "900 K": [841, 642, 444, 247]}, "third": {"300 K": [766, 568, 372, 187], "600 K": [811, 612, 414, 212], "900 K": [844, 645, 447, 248]}}, "conductivity_over_relaxation_time_1e18_per_ohm_m_s": {"300 K": [0.0043, 0.043, 0.42, 3.5], "600 K": [0.0025, 0.025, 0.25, 2.2], "900 K": [0.0017, 0.017, 0.17, 1.5]}, "conductivity_over_relaxation_time_by_axis_1e18_per_ohm_m_s": {"best conducting": {"300 K": [0.011, 0.11, 1.1, 9.0], "600 K": [0.0061, 0.061, 0.6, 5.3], "900 K": [0.004, 0.04, 0.4, 3.5]}, "second": {"300 K": [0.0014, 0.014, 0.14, 1.2], "600 K": [0.00097, 0.0096, 0.096, 0.89], "900 K": [0.00077, 0.0077, 0.077, 0.73]}, "third": {"300 K": [0.00049, 0.0049, 0.048, 0.47], "600 K": [0.00039, 0.0039, 0.038, 0.36], "900 K": [0.00032, 0.0032, 0.031, 0.3]}}, "fermi_level_below_the_valence_band_top_eV": {"300 K": [-0.17, -0.11, -0.05, 0.02], "600 K": [-0.39, -0.27, -0.15, -0.02], "900 K": [-0.62, -0.44, -0.26, -0.08]}, "conductivity_mass_in_electron_masses": {"300 K": [6.5, 6.6, 6.7, 7.9], "600 K": [11, 11, 11, 13], "900 K": [17, 17, 17, 18]}, "seebeck_mass_in_electron_masses": {"300 K": [6.1, 6.1, 6.0, 5.4], "600 K": [4.4, 4.4, 4.4, 3.9], "900 K": [3.6, 3.6, 3.6, 3.3]}, "highest_power_factor_over_relaxation_time_1e10_W_per_m_K2_s": {"300 K": 7.4, "600 K": 6.9, "900 K": 6.3}, "doping_at_that_power_factor_per_cm3": {"300 K": 6e+20, "600 K": 8e+20, "900 K": 1e+21}, "seebeck_coefficient_at_that_power_factor_microvolt_per_K": {"300 K": 185, "600 K": 201, "900 K": 202}, "gap_of_these_bands_eV": 4.84}, "ground_state": {"method": "r²SCAN", "program": "dft", "energy_above_hull_meV_per_atom": 52, "magnetic_order": "none"}, "notes_on_the_results": {"notes": ["The holes are so heavy that they may hop rather than move in bands, which the calculation assumes.", "The bands are r²SCAN's, corrected by a fit to HSE06's own levels at 37 k-points. Near the edges the fit misses a point that is left out of it by about 3 meV, on average.", "The bands have a gap of 4.84 eV, against a gap of 3.65 eV in r²SCAN with spin–orbit coupling.", "Within 0.3 eV of their top, the valence bands have maxima at the zone-boundary point k = (0.5, 0, 0) (one valley), at the zone-boundary point k = (0.5, 0.5, 0) (one valley, 0.04 eV lower), at the zone-boundary point k = (0, 0, 0.5) (one valley, 0.05 eV lower) and at the zone-boundary point k = (0.5, 0, 0.5) (one valley, 0.25 eV lower). Here k is in the reciprocal axes of the conventional cell. Valleys with a barrier of under 15 meV between them count as one. Where two bands cross, the interpolation can make the crossing look like a valley.", "The sums count the calculated bands' states within 1.2 eV of the band edges, with BoltzTraP2's limit on the Fermi function's argument (fd._FD_XMAX) set to 60. For the second set, our script finds the mean squared velocity at each energy in bins of 0.005 meV, on up to eight randomly shifted k-meshes.", "BoltzTraP2 interpolated the bands from 280 k-points that symmetry leaves distinct, and misses further points near the edges by about 1 meV. The crystal's lattice planes lie up to 8.8 Å apart, so each k-point near a band edge was put on a line of 12 across the zone, at right angles to those planes. As a check, the sums were repeated with lines of half as many, and with a Fourier series that is smoother from one line to the next, each time with other random shifts. That changes the given tables of Seebeck coefficients and conductivities by 3% or less, with a coefficient's size taken as at least 86 μV/K and at most 500.", "The values without an axis are for grains of all orientations side by side. In so low a symmetry the axes are the conductivity's principal ones, which are found anew at each doping and temperature. It can conduct under 5% as well along the third as it does at best, so the coefficient there is of little use.", "The highest power factor is sought among the dopings of 10¹⁷ to 10²¹ per cm³ that give the coefficient the carriers' own sign, and leave the Fermi level within 0.5 eV of the gap. At 900 K it is still rising at one of those limits.", "The remaining notes are on the crystal's structure and ground state.", "The crystal's relaxation moved far from the starting structure."]}, "run_times": {"this_property": ["r²SCAN+SOC single point with band energies, 3 runs (20 atoms, 36 k-points): from 20 s (bands at 7 k-points) to 60 s (bands at 74 k-points) on 16 vCPUs (AMD EPYC), summing to 2.0 min.", "Gaussian-process model of a hybrid's correction to the bands, 3 runs: 1 to 2 s each on 4 vCPUs (AMD EPYC), summing to 4 s.", "HSE06+SOC single point with band energies, 3 runs (20 atoms, 12 k-points, light settings): from 92 s (bands at 9 k-points) to 2.0 min (bands at 12 k-points) on 32 vCPUs (AMD EPYC), summing to 5.0 min.", "r²SCAN+SOC single point with band energies, 3 runs (20 atoms, 36 k-points, bands at 67 k-points): 80 s to 3.4 min each on 16 vCPUs (Intel Xeon), summing to 6.1 min.", "BoltzTraP2, band interpolation and Boltzmann transport, 3 runs (20 atoms, 48 bands): from 40 s (150 irreducible k-points) to 46 s (280 irreducible k-points) on 4 vCPUs (Intel Xeon), summing to 2.2 min.", "BoltzTraP2, band interpolation and search for valleys (20 atoms, 48 bands, 85 irreducible k-points): 2 s on 4 vCPUs (Intel Xeon).", "Together these used 5.0 vCPU-hours."]}}